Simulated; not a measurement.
{"formula": "LaPtCu", "space_group": "P6_3/mmc", "property": "plasma frequency and Fermi velocity", "method": {"name": "r²SCAN", "program": "The DFT code and BoltzTraP2 26.3.1", "known_error": "In our tests on 28 metals, its plasma frequencies missed the measured ones by 13% in the median and were mostly too high, most of all in the magnets Fe and FeSn, at 1.7 and 2.6 times the measured."}, "notes": ["BoltzTraP2 interpolated the bands from 5958 irreducible k-points. The sums over the Fermi surface are at 300 K, without spin–orbit coupling. The plasma frequency is Drude's, unscreened. All electrons are taken to have one mean free path λ, which isn't calculated. Correlations that make electrons heavier are left out."], "structure": {"cell": {"a": 4.379, "c": 7.78}, "sites": [["La", "2a", 0, 0, 0], ["Pt", "2c", "1/3", "2/3", 0.25], ["Cu", "2d", "1/3", "2/3", 0.75]], "relaxed_in": "r²SCAN", "starting_structure": "a calculated one from the Alexandria database"}, "values": {"plasma_frequency_eV": 4.17, "rms_fermi_velocity_1e5_m_per_s": 4.99, "resistivity_times_mean_free_path_1e-16_ohm_m2": 16.0, "lowest_plasma_frequency_eV": 3.97, "highest_plasma_frequency_eV": 4.26, "resistivity_times_mean_free_path_along_best_axis_1e-16_ohm_m2": 15.2, "resistivity_times_mean_free_path_along_worst_axis_1e-16_ohm_m2": 17.9}, "ground_state": {"method": "r²SCAN", "program": "dft", "energy_above_hull_meV_per_atom": 36, "magnetic_order": "none"}, "notes_on_the_results": {"notes": ["The plasma frequency is 4.26 eV in the ab plane and 3.97 along c, with a root mean square of 4.17. On their own k-mesh, these sums have 0.57 states per eV and atom at the Fermi level.", "The resistivity times λ is 15.2 × 10⁻¹⁶ Ω m² in the ab plane and 17.9 along c, with a harmonic mean of 16.0."]}, "run_times": {"this_property": ["r²SCAN single point with band energies, 2 runs (6 atoms, 405 k-points): 14 s (bands at 64 k-points) and 19 s (bands at 135 k-points) on 4 vCPUs (Intel Xeon).", "r²SCAN single point with band energies, 14 runs (6 atoms, 405 k-points): from 5 s (bands at 336 k-points) to 26 s (bands at 320 k-points) on 16 vCPUs, summing to 3.0 min.", "BoltzTraP2, band interpolation and Boltzmann transport, 5 runs (6 atoms, 5 bands): from 6 s (64 irreducible k-points) to 48 s (2,197 irreducible k-points) on 4 vCPUs (AMD EPYC), summing to 80 s.", "BoltzTraP2, band interpolation and Boltzmann transport (6 atoms, 5 bands, 5,958 irreducible k-points): 4.0 min on 32 vCPUs (AMD EPYC).", "Together these used 3.1 vCPU-hours."]}}